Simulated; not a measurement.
{"formula": "Mn2B", "space_group": "I4/mcm", "property": "barrier to an atom's migration", "of": {"atom": "Mn", "mechanism": "vacancy", "path": "the easiest"}, "method": {"name": "r²SCAN in a supercell, on paths from nudged elastic bands in the learned potential PET-OMat", "program": "The DFT code, with UPET 0.3.1 and ASE 3.30 for the paths"}, "notes": ["The barrier is the least energy, above the lowest form of one isolated vacancy, at which the hops that were found join into an endless path. The energy to make the vacancy, its binding to other defects, and zero-point motion are left out.", "The supercell has 48 atoms and repeats every 8.4 Å, with the crystal's lattice held. The vacancy is neutral, since the crystal is a metal.", "The potential's own figures and the size corrections come from structures that the learned potential PET-OMat relaxed and DFT didn't. The potential was trained on PBE.", "Each energy has its own size correction, for the strain between the defect and its periodic copies, which the potential finds in a cell of 288 atoms.", "The search follows a limited number of forms and hops, and can miss a lower path.", "Fixed settings of the search for hops, unless a run says otherwise: BFGS relaxes the defect's forms to 0.015 eV/Å or for 150 steps, whichever comes first. Each hop is first relaxed halfway along, in up to 5 of the roomiest ways past the atoms in between. Only hops that may bear on a barrier, and a few more, get a band, by one of those ways. Another way gets one only if its middle lies below that band's top, so a lower way can be missed. A band starts with 5 to 9 images between its ends, and has springs of 1 eV/Å² and the improved tangent. FIRE moves it to 0.3 eV/Å or for 25 steps, and then, with its top image climbing and looser limits for the others, to 0.04 eV/Å or for 80 steps. A band that passes a resting place is split there. A top image that hasn't settled is then moved on its own, by BFGS. A hop is given up if its ends relax to other places, if over 0.12 eV/Å is left on its top image, or if an atom jumps over 2.2 Å between images. In a larger cell BFGS relaxes each form and saddle to 0.01 eV/Å or for 110 steps, with a saddle kept from moving along its band. Any band still running 120 minutes into the search is stopped, and so is any relaxation at 180 minutes.", "Fixed settings of DFT's correction of a hop: it takes up to 10 quasi-Newton steps, which start from the potential's force constants and move no atom over 0.2 Å. They end once the next is predicted to change the energy by under 0.02 eV, or 0.06 after the last that is allowed, and that change is added. A saddle whose first forces reach 0.15 eV/Å (rms) is also tested by a step off it, if any step is left.", "The remaining notes are on the crystal's structure and ground state.", "r²SCAN can give a metal moments that are too large, or that the real one lacks, and can choose the wrong order."], "caution": "Some of these results are doubtful; see the notes after them.", "structure": {"cell": {"a": 5.097, "c": 4.229}, "sites": [["Mn", "8h", 0.1625, 0.6625, 0], ["B", "4a", 0, 0, 0.25]], "relaxed_in": "r²SCAN", "starting_structure": "a measured one from the Crystallography Open Database"}, "values": {"barrier_eV": 1.67, "path_crosses_the_crystal": "in the (1 −1 0) plane", "hops_calculated_in_DFT": [{"between": "two Mn sites", "length_Å": 2.46, "saddle_above_the_lowest_form_eV": 1.67}], "neighbours_of_the_moving_atom": {"at_the_limiting_saddle": "2 B at 2.02 Å and 4 Mn at 2.44 to 2.50 Å", "nearest_other_atom_there": "B at 2.62 Å", "nearest_B_there_had_they_not_moved": "1.78 to 1.83 Å", "nearest_B_when_it_is_on_its_lattice_site": "4 at 2.18 Å"}, "size_correction_in_the_barrier_eV": -0.11, "by_the_learned_potential_alone": {"barrier_eV": 1.57, "energies_along_the_limiting_hop_without_size_correction_eV": [0.0, 0.36, 1.23, 1.68, 1.13, 0.33, 0.02], "limiting_hop_bows_by_Å": 0.0}}, "ground_state": {"method": "r²SCAN", "program": "dft", "energy_above_hull_meV_per_atom": 40, "magnetic_order": "ferrimagnetic"}, "notes_on_the_results": {"notes": ["The path that was followed crosses the crystal along c. With other hops, which only the potential followed here and puts no higher than the limiting one, a path crosses the crystal in the (1 −1 0) plane.", "The supercell's net moment is 5.9 μB with the vacancy at rest, and 2.6 at the saddle, where the moving Mn has 2.9. Each was started from one pattern of spins, and other states of the spins or orbitals, which weren't searched, could shift the barrier. Hops that differ only in the spins of their two sites count as one, so another of them may be lower.", "On the potential's vacancy and saddle, r²SCAN found forces of 0.31 eV/Å (rms). Relaxing them in r²SCAN moved atoms by up to 0.07 Å. That took 3 steps for the vacancy and 2 steps for the saddle.", "Of 5 candidate hops, the potential has a finished band for 4. With no correction for the cell's size, it has the limiting hop's top at 1.68 eV. The lowest hops that this calculation left to the potential are one of 2.34 Å along ⟨110⟩, with its top at 0.83 eV; one of 2.70 Å in the ab plane, at 2.20 eV; one of 2.69 Å in the ac plane, at 3.04 eV.", "Joining hops into one network in all three directions takes 2.19 eV, by a calculation that rests partly on structures which only the potential relaxed.", "For such a defect a potential can be much farther from DFT than for a simple ion in a salt. To the potential this lattice is stretched, with a mean tension of 8.4 GPa, which can shift its own values. PET-OMat takes no spins as input, and learned mostly from parallel ones.", "In the supercell the potential has 1.68 eV for the saddle that limits its own easiest path, and on the same structures, with no atom moved, a second potential, MACE-MPA-0, has 1.55 eV.", "The remaining notes are on the crystal's structure and ground state.", "In its magnetic order, a distortion strains the crystal by up to 1.0% and shifts atoms by up to 0.01 Å, which is averaged out in the structure that is given."]}, "run_times": {"this_property": ["The learned potential PET-OMat, relaxations and nudged elastic bands for a vacancy's hops, then single points of the smaller cell in MACE-MPA-0 (47 atoms, at least 4 paths, minima and saddles relaxed again with 287 atoms): 59 s on 16 vCPUs (Intel Xeon).", "The learned potential PET-OMat, finite-difference Hessian to precondition DFT's steps, 2 runs (47 atoms): 24 to 26 s each on 4 vCPUs.", "r²SCAN single point, 8 runs (47 atoms, 5×5×5 k-mesh, spin-polarised): 3.4 to 14 min each on 16 vCPUs, summing to 46 min.", "Together these used 13 vCPU-hours."]}}